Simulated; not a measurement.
{"formula": "BaRu4Sn6", "space_group": "I-42m", "property": "relaxed structure and formation energy", "method": {"name": "r²SCAN", "program": "dft", "known_error": "On alloys and other crystals with few anions or none in our tests, it missed measured formation enthalpies by 0.05 eV per atom and volumes by 1.5% on average. Its competing phases and elements may have used any of our builds. Put on one zero, their energies agreed within 0.13 meV per atom in nine of ten, but about one magnetic run in fifty ended in another state."}, "notes": ["A learned potential took the relaxation's first steps, and DFT finished it. No distortion of lower symmetry was looked for, except any that an order of spins or orbitals brings, so the crystal may be unstable against one.", "The values with spin–orbit coupling rest on a further run, with no atom moved. All the others leave it out.", "The hull is built from a list of measured and predicted phases of these elements, in the same method. Most of those were relaxed by a learned potential and then loosely by DFT, which in a few left the potential's cell as it was.", "In our tests the cohesive energies of 22 transition metals missed by 0.4 eV per atom on average, and a compound carries its elements' errors in proportion.", "The states at the Fermi level are averaged over about 0.1 eV.", "A label such as Sn1 counts that element's sites, in the structure's order.", "The formation energy is relative to bcc Ba, hcp Ru and grey Sn.", "Our list of phases has no other structure of this formula, so none was compared.", "r²SCAN puts grey tin, the reference for Sn, about 0.1 eV per atom too far below white tin, the metal (against the real difference in Mehl et al., arXiv:2010.07168). So a metal's formation energy can be about 0.1 eV too high for each Sn atom, as our fit to measured intermetallics also finds, with a wide scatter. That changes its energy above the hull only where elemental Sn is a competing phase."], "structure": {"cell": {"a": 7.02, "c": 9.812}, "sites": [["Ba", "2a", 0, 0, 0], ["Ru", "8i", 0.1594, 0.1594, 0.4152], ["Sn", "4c", 0, 0.5, 0], ["Sn", "8i", 0.1849, 0.1849, 0.7031]], "relaxed_in": "r²SCAN", "before_relaxation": {"source": "a calculated one, made by putting other elements into a structure from the Materials Project or the Crystallography Open Database and relaxing it with the learned potential PET-OMat", "space_group": "I-42m", "cell": {"a": 7.109, "c": 9.836}, "sites": [["Ba", "2a", 0, 0, 0], ["Ru", "8i", 0.1594, 0.1594, 0.4151], ["Sn", "4c", 0, 0.5, 0], ["Sn", "8i", 0.1856, 0.1856, 0.7014]]}}, "values": {"formation_energy_eV_per_atom": -0.246, "energy_above_hull_meV_per_atom": 38, "cohesive_energy_eV_per_atom": 4.5, "band_gap_eV": 0.0, "states_at_fermi_level_per_eV_per_atom": 0.53, "unenhanced_sommerfeld_coefficient_mJ_per_K2_per_mol_of_atoms": 1.25, "density_g_per_cm3": 8.61, "volume_Å3_per_atom": 21.98, "magnetic_order": "none", "formation_energy_with_spin_orbit_eV_per_atom": -0.245, "band_gap_with_spin_orbit_eV": 0.0, "states_at_fermi_level_with_spin_orbit_per_eV_per_atom": 0.53, "dimensions_of_bonding": 3, "is_polar": false, "nearest_neighbours_Å": {"Ru–Sn": 2.59, "Ba–Sn": 3.44}, "neighbours": {"Ba": "12 Sn (4 at 3.44, 4 at 3.51 and 4 at 3.71 Å) and 4 Ru at 3.48 Å", "Ru": "6 Sn at 2.59 to 2.84 Å, 3 Ru (2 at 2.79 and 1 at 3.16 Å) and 1 Ba at 3.48 Å", "Sn1": "4 Ru at 2.77 Å, 4 Sn at 3.25 Å and 2 Ba at 3.51 Å", "Sn2": "4 Ru (1 at 2.59, 2 at 2.69 and 1 at 2.84 Å), 2 Sn at 3.25 Å and 2 Ba at 3.44 and 3.71 Å [5 more Sn at 3.67 to 3.74 Å]"}, "lowest_mixture_of_other_formulas": [{"formula": "BaRu3Sn6", "space_group": "Cmcm", "share_of_atoms": 0.909, "formation_energy_eV_per_atom": -0.313, "structure_is_from": "the Materials Project"}, {"formula": "Ru", "share_of_atoms": 0.091}], "energy_above_that_mixture_meV_per_atom": 38}, "notes_on_the_results": {"notes": ["No lower state came from starting with parallel or opposed spins."]}, "run_times": {"relaxation_and_ground_state": ["The learned potential PET-MAD, first guess at the structure, which DFT may not use (11 atoms): 16 s on 4 vCPUs (AMD EPYC).", "r²SCAN single point, 8 runs (11 atoms): from 11 s (5×5×5 k-mesh, light settings) to 29 s (75 k-points, spin-polarised) on 4 vCPUs (AMD EPYC), summing to 3.0 min.", "r²SCAN single point, 4 runs (spin-polarised, light settings): from 13 s to 24 s (both of those: 22 atoms, 64 k-points) on 16 vCPUs (AMD EPYC), summing to 68 s.", "r²SCAN relaxation (11 atoms, 192 k-points, 5 steps): 13 s on 16 vCPUs (AMD EPYC).", "r²SCAN single point with band energies (11 atoms, 192 k-points, bands at 106 k-points): 16 s on 16 vCPUs (AMD EPYC).", "r²SCAN single point with density of states (11 atoms, 75 k-points, 600-point k-mesh for the density of states): 24 s on 4 vCPUs (AMD EPYC).", "r²SCAN+SOC single point with density of states (11 atoms, 75 k-points, 600-point k-mesh for the density of states): 29 s on 16 vCPUs (AMD EPYC).", "Together these used 48 vCPU-minutes."]}}